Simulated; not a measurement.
{"formula": "Ca5CuO6", "space_group": "C2/m", "property": "phonon spectrum", "method": {"name": "harmonic phonons by finite displacements in r²SCAN", "program": "Our DFT code for the forces and phonopy 4.13 for the interpolation, with our own scripts for the force constants and sums", "known_error": "In our tests of r²SCAN, 11 of 136 crystals with a measured structure had an imaginary mode, and in 7 crystals whose lowest mode was at 20i to 73i cm⁻¹, VASP's lay within 9 cm⁻¹ of it."}, "notes": ["The force constants are from frozen waves at 6 distinct wavevectors, on a superlattice that is at least 11 Å across.", "The LO–TO splitting is from Born charges and ε∞ found by perturbation theory in our DFT code with PBEsol+U, on the crystal as relaxed in PBEsol+U, with a U of 7 eV on Cu, so the longitudinal modes and the highest frequency are less sure than the rest.", "The optical frequencies at Γ are without the shift of the longitudinal modes.", "The zone's boundary is listed only where a wave doubles the cell.", "The dispersion's lines are in the reciprocal axes of the conventional cell, and run from Γ up to the wave that doubles the primitive cell. A point with * is interpolated, which is least sure for the lowest branches, and can make a real mode imaginary. At ζ = 0 the longitudinal modes have their shift for that direction. A mode with * that lies below the lowest calculated one may be the interpolation's own error.", "A negative frequency is an imaginary one.", "Wavevectors q are in the reciprocal axes of the conventional cell. After ≡ comes the shortest equivalent one.", "The remaining notes are on the crystal's structure and ground state.", "r²SCAN can choose the wrong magnetic order, or give one to a crystal that really has none."], "caution": "Some of these results are doubtful; see the notes after them.", "structure": {"cell": {"a": 5.713, "b": 10.109, "c": 5.704, "beta": 107.64}, "sites": [["Ca", "2a", 0, 0, 0], ["Ca", "4g", 0, 0.3359, 0], ["Ca", "4h", 0, 0.1698, 0.5], ["Cu", "2d", 0, 0.5, 0.5], ["O", "4i", 0.2747, 0, 0.7223], ["O", "8j", 0.2428, 0.1662, 0.2427]], "relaxed_in": "r²SCAN", "starting_structure": "a calculated one from the Alexandria database"}, "values": {"has_imaginary_modes": true, "most_imaginary_frequency_cm-1": -89, "most_imaginary_at": "q = (1, 0, 0) ≡ (0, 1, 0)", "highest_frequency_cm-1": 568, "optical_frequencies_at_gamma_cm-1": [69, 90, 107, 149, 191, 198, 213, 216, 234, 234, 259, 267, 267, 271, 284, 294, 297, 317, 318, 330, 337, 355, 356, 362, 365, 371, 393, 410, 415, 419, 429, 462, 499], "highest_longitudinal_frequency_at_gamma_cm-1": 568, "frequencies_at_zone_boundary_cm-1": {"q = (1, 0, 0) ≡ (0, 1, 0)": [-89, 37, 89, 140, 142, 150, 176, 180, 190, 194, 204, 215, 239, 241, 246, 252, 263, 284, 284, 316, 325, 329, 329, 341, 342, 355, 361, 364, 376, 405, 409, 435, 460, 494, 501, 511], "q = (0, 0, 1/2)": [-27, 63, 88, 122, 135, 154, 166, 206, 208, 210, 223, 230, 234, 242, 260, 269, 270, 289, 297, 298, 300, 324, 339, 342, 344, 357, 360, 366, 374, 385, 404, 420, 452, 454, 526, 553], "q = (1/2, 1/2, 1/2)": [34, 71, 80, 138, 156, 156, 169, 176, 177, 197, 201, 205, 216, 234, 236, 261, 274, 287, 291, 293, 309, 319, 320, 336, 337, 352, 360, 373, 396, 409, 414, 429, 446, 471, 521, 523], "q = (1, 0, 1/2) ≡ (0, 1, 1/2)": [66, 79, 138, 154, 156, 165, 165, 185, 191, 203, 206, 207, 238, 241, 254, 258, 275, 287, 288, 303, 310, 315, 320, 326, 333, 337, 364, 376, 383, 385, 429, 444, 480, 480, 493, 495], "q = (1/2, 1/2, 0)": [68, 82, 114, 134, 143, 165, 177, 178, 200, 201, 215, 223, 239, 248, 249, 260, 274, 282, 295, 302, 312, 321, 326, 331, 342, 345, 360, 369, 382, 386, 416, 435, 460, 463, 515, 526]}, "dispersion_cm-1": {"(ζ, 0, 0)": {"ζ = 0": [0, 0, 0, 86, 90, 107, 154, 193, 198, 213, 218, 234, 234, 265, 267, 271, 285, 294, 297, 309, 318, 330, 335, 342, 355, 356, 365, 370, 392, 393, 415, 419, 429, 462, 498, 539], "ζ = 1/2*": [58, 82, 107, 128, 152, 162, 176, 185, 193, 207, 218, 229, 238, 249, 254, 264, 269, 284, 287, 295, 309, 325, 327, 330, 336, 357, 360, 365, 383, 385, 411, 440, 453, 482, 495, 536], "ζ = 1": [-89, 37, 89, 140, 142, 150, 176, 180, 190, 194, 204, 215, 239, 241, 246, 252, 263, 284, 284, 316, 325, 329, 329, 341, 342, 355, 361, 364, 376, 405, 409, 435, 460, 494, 501, 511]}, "(0, ζ, 0)": {"ζ = 0": [0, 0, 0, 69, 107, 109, 149, 191, 198, 213, 216, 234, 234, 259, 267, 267, 285, 293, 297, 317, 318, 330, 337, 343, 356, 362, 365, 371, 393, 410, 415, 416, 429, 461, 498, 519], "ζ = 1/2*": [-84, 57, 72, 90, 131, 147, 155, 187, 196, 199, 206, 232, 245, 245, 251, 264, 266, 270, 302, 318, 325, 330, 339, 349, 355, 357, 361, 365, 368, 404, 407, 433, 459, 476, 493, 518], "ζ = 3/4*": [-90, 46, 91, 108, 149, 169, 171, 173, 184, 198, 202, 215, 238, 243, 251, 260, 263, 276, 290, 318, 327, 330, 331, 344, 344, 354, 363, 365, 373, 406, 407, 435, 462, 490, 495, 515], "ζ = 1": [-89, 37, 89, 140, 142, 150, 176, 180, 190, 194, 204, 215, 239, 241, 246, 252, 263, 284, 284, 316, 325, 329, 329, 341, 342, 355, 361, 364, 376, 405, 409, 435, 460, 494, 501, 511]}, "(0, 0, ζ)": {"ζ = 0": [0, 0, 0, 89, 90, 107, 155, 191, 198, 213, 218, 234, 234, 267, 267, 271, 285, 294, 297, 299, 318, 330, 333, 350, 355, 356, 365, 370, 389, 393, 415, 419, 429, 462, 498, 539], "ζ = 1/4*": [-38, 65, 79, 94, 120, 141, 148, 185, 196, 212, 222, 234, 234, 253, 268, 271, 278, 295, 297, 308, 318, 327, 330, 342, 349, 352, 362, 365, 379, 401, 402, 418, 443, 460, 514, 546], "ζ = 1/2": [-27, 63, 88, 122, 135, 154, 166, 206, 208, 210, 223, 230, 234, 242, 260, 269, 270, 289, 297, 298, 300, 324, 339, 342, 344, 357, 360, 366, 374, 385, 404, 420, 452, 454, 526, 553]}}, "density_of_states": {"bin_width_cm-1": 40, "percent_of_modes": [0, 4, 4, 7, 10, 11, 11, 11, 16, 8, 7, 5, 5, 2, 0], "percent_imaginary": 0.7}, "mean_frequency_cm-1": null, "zero_point_energy_meV_per_atom": null, "vibrational_entropy_J_per_K_mol_atoms": null, "isochoric_heat_capacity_J_per_K_mol_atoms": null}, "ground_state": {"method": "r²SCAN", "program": "our DFT code", "energy_above_hull_meV_per_atom": 94, "magnetic_order": "antiferromagnetic", "kind_of_order_is_decided_in_this_method": false}, "notes_on_the_results": {"notes": ["There are imaginary modes at 2 of the 6 wavevectors that were calculated. The lowest calculated mode is 89i cm⁻¹ at the zone-boundary point q = (1, 0, 0) ≡ (0, 1, 0). It has 79% of its kinetic energy on O and 21% on Ca. O moves furthest. So the crystal would distort at 0 K, unless zero-point motion prevents it. Heat can make such a structure stable, which harmonic phonons can't show.", "The sums over the modes don't count as values, since they need every mode to be real. With every imaginary mode, which is 0.7% of all, taken as a real one of the same size, the sums over the zone give a mean frequency of 285 cm⁻¹, a zero-point energy of 53.0 meV per atom, and at 298 K an entropy of 22.2 and a heat capacity of 21.0 J/(K·mol of atoms).", "The forces are those of its calculated antiferromagnetic order at 0 K.", "The remaining notes are on the crystal's structure and ground state.", "The magnetic order is undecided, since the lowest states are too close to rank with confidence.", "The gap depends on the order: in r²SCAN and on the same k-points, another state, with a net moment of 1.0 μB per formula unit, has a gap that is 0.10 eV narrower.", "Without a U, the gap in r²SCAN of a compound with moments on an open d shell can be several times too narrow."]}, "run_times": {"this_property": ["Our DFT code, r²SCAN single point, 100 runs (spin-polarised): from 52 s (24 atoms, 160 k-points) to 4.7 min (48 atoms, 80 k-points) on 16 vCPUs (AMD EPYC), summing to 3.4 h.", "Our DFT code, PBEsol+U single point, 4 runs (24 atoms, spin-polarised): from 14 s (24 k-points, light settings) to 21 s (30 k-points) on 4 vCPUs (AMD EPYC), summing to 68 s.", "Our DFT code, PBEsol+U single point (24 atoms, 147 k-points, spin-polarised): 24 s on 16 vCPUs (AMD EPYC).", "Our DFT code, PBEsol+U search for the lowest filling of the orbitals, 2 runs (24 atoms, 8 k-points, spin-polarised, light settings): 8 to 43 s each on 4 vCPUs (AMD EPYC).", "Our DFT code, PBEsol+U relaxation (24 atoms, 30 k-points, spin-polarised, 6 steps): 23 s on 16 vCPUs (AMD EPYC).", "Our DFT code, PBEsol+U single point with band energies, 3 runs (24 atoms, 147 k-points, spin-polarised): from 17 s (bands at 15 k-points) to 83 s (bands at 77 k-points) on 16 vCPUs (AMD EPYC), summing to 2.0 min.", "Our DFT code, PBEsol+U DFPT permittivity and Born charges with their ground state (24 atoms, 75 k-points, 144-point k-mesh for the field's response in a reduced basis, spin-polarised): 7.4 min on 16 vCPUs (AMD EPYC).", "phonopy, phonon spectrum and thermal properties from given force constants (12 atoms): 5 s on 4 vCPUs (AMD EPYC).", "phonopy, phonon density of states from given force constants (12 atoms): 3 s on 4 vCPUs (AMD EPYC).", "phonopy, phonon dispersion from given force constants (12 atoms): 2 s on 4 vCPUs (AMD EPYC).", "Together these used 58 vCPU-hours."]}}